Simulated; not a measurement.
{"formula": "BaNiF4", "space_group": "Cmc2_1", "property": "barrier to an ion's migration", "of": {"ion": "F", "charge": -1, "mechanism": "interstitial", "path": "the easiest that leads in all three directions"}, "method": {"name": "r²SCAN+U (U = 2.4 eV on Ni) in a supercell, on paths from nudged elastic bands in the learned potential PET-OMat", "program": "The DFT code, with UPET 0.3.1 and ASE 3.30 for the paths", "known_error": "For insulators' own interstitials we have compared only four barriers with measurements, and plain r²SCAN was 0.2 to 0.4 eV too low for F in three fluorites, and 0.06 for Ag in AgBr; none of those tests was on a magnet."}, "notes": ["The barrier is the least energy, above the lowest form of one isolated interstitial, at which the hops that were found join into one network in three directions. The energy to make the interstitial, its binding to other defects, and zero-point motion are left out.", "The supercell has 48 atoms and repeats every 9.5 Å, with the crystal's lattice held. The interstitial is made by adding F⁻, against a uniform background charge, so no polaron goes with it.", "The potential's own figures and the hops' lengths come from structures that the learned potential PET-OMat relaxed and DFT didn't. The potential was trained on PBE, and has no notion of charge.", "An element's sites are numbered in the order in which the structure lists them.", "The search follows a limited number of forms and hops, and can miss a lower path.", "Fixed settings of the search for hops, unless a run says otherwise: BFGS relaxes the defect's forms to 0.015 eV/Å or for 150 steps, whichever comes first. Each hop is first relaxed halfway along, in up to 5 of the roomiest ways past the atoms in between. Only hops that may bear on a barrier, and a few more, get a band, by one of those ways. Another way gets one only if its middle lies below that band's top, so a lower way can be missed. A band starts with 5 to 9 images between its ends, and has springs of 1 eV/Å² and the improved tangent. FIRE moves it to 0.3 eV/Å or for 25 steps, and then, with its top image climbing and looser limits for the others, to 0.04 eV/Å or for 80 steps. A band that passes a resting place is split there. A top image that hasn't settled is then moved on its own, by BFGS. A hop is given up if its ends relax to other places, if over 0.12 eV/Å is left on its top image, or if an atom jumps over 2.2 Å between images. In a larger cell BFGS relaxes each form and saddle to 0.01 eV/Å or for 110 steps, with a saddle kept from moving along its unstable mode, or along its band if none is found. It counts as lost there if its fastest atom's distance to one of its 4 nearest neighbours changes by over 0.3 Å. Any band still running 120 minutes into the search is stopped, and so is any relaxation at 180 minutes.", "Fixed settings of the denser bands in PET-OMat: up to 12 hops that still have no saddle, and may decide the easiest path or the barrier that was asked for, get such bands from two starts, and keep the lower. Those have 7 to 35 images between their ends, whatever number the run has set, and springs of 5 eV/Å². FIRE moves them whole for up to 250 steps, and only then do their top images climb, by BFGS. They are given up 220 minutes into the search, and in this potential the search's other two limits on time are 180 minutes longer than usual.", "Fixed settings of DFT's correction of a hop: it takes up to 10 quasi-Newton steps, which start from the potential's force constants and move no atom over 0.2 Å. They end once the next is predicted to change the energy by under 0.02 eV, or 0.06 after the last that is allowed, and that change is added. A saddle whose first forces reach 0.15 eV/Å (rms) is also tested by a step off it, if any step is left.", "The remaining notes are on the crystal's structure and ground state.", "In our tests on five chlorides and bromides, the gap in r²SCAN with a U was up to 1.5 eV too narrow. We have tested no fluoride, whose gap may be several eV too narrow.", "r²SCAN+U can choose the wrong magnetic order, or give one to a crystal that really has none."], "caution": "Some of these results are doubtful; see the notes after them.", "structure": {"cell": {"a": 4.171, "b": 14.468, "c": 5.801}, "sites": [["Ba", "4a", 0, 0.1453, 0], ["Ni", "4a", 0, 0.4117, 0.0376], ["F", "4a", 0, 0.0803, 0.542], ["F", "4a", 0, 0.3014, 0.2375], ["F", "4a", 0, 0.3318, 0.7663], ["F", "4a", 0, 0.4739, 0.3517]], "relaxed_in": "r²SCAN+U (U = 2.4 eV on Ni)", "starting_structure": "a measured one from the Crystallography Open Database"}, "values": {"barrier_in_all_three_directions_eV": 0.63, "hops_calculated_in_DFT": [{"between": "form B and form B", "atoms_move_by_Å": [2.63, 1.99, 1.0, 1.0], "saddle_above_the_lowest_form_eV": 0.63}], "neighbours_of_the_ion_that_moves_farthest": {"at_the_limiting_saddle": "3 Ba at 2.51 to 2.72 Å, 2 Ni at 3.04 to 3.18 Å, 6 F at 2.47 to 2.79 Å and 1 more F at 2.90 Å", "nearest_other_atom_there": "F at 3.33 Å", "nearest_Ba_there_had_they_not_moved": "2.60 to 2.89 Å", "nearest_Ba_when_it_is_on_its_lattice_site": "3 at 2.65 to 2.70 Å"}, "by_the_learned_potential_alone": {"barrier_in_all_three_directions_without_size_correction_eV": 0.69, "energies_along_the_limiting_hop_without_size_correction_eV": [0.16, 0.45, 0.64, 0.69, 0.54, 0.36, 0.17], "limiting_hop_bows_by_Å": 0.4}}, "ground_state": {"method": "r²SCAN+U", "program": "dft", "energy_above_hull_meV_per_atom": 2, "magnetic_order": "antiferromagnetic"}, "notes_on_the_results": {"notes": ["As the potential relaxes it in this supercell, without DFT, the interstitial can rest in several forms. Form A is spread out, with 3 F atoms off their sites in place of 2, whose sites span 3.00 Å. Form B, which is 0.15 eV higher, is a pair of F atoms 2.41 Å apart, in place of one on a site of F1. Form C, which is 0.24 eV higher, is a pair of F atoms 2.47 Å apart, in place of one on a site of F1. Form D, which is 0.25 eV higher, is a pair of F atoms 2.41 Å apart, in place of one on a site of F1.", "The path also needs 3 other kinds of hop, with lower saddles, which this calculation left to the potential.", "The barrier isn't corrected for the strain between the defect and its periodic copies, which is often worth 0.1 eV. The potential's correction, from a cell of 288 atoms (16.1 Å), wasn't applied, since not every form and saddle could be followed into that cell. With the larger cell's energies, the potential's own barrier would go from 0.69 to 0.59 eV. No elastic band was run there, and its forms and saddles were only relaxed again, so one of them may have turned into another.", "The supercell's net moment is 0.0 μB with the interstitial at rest, and 0.0 at the saddle. Each was started from one pattern of spins, and other states of the spins or orbitals, which weren't searched, could shift the barrier.", "On the potential's interstitial and saddle, r²SCAN+U found forces of 0.11 eV/Å (rms). Relaxing them in r²SCAN+U moved atoms by up to 0.13 Å. That took 1 step for the interstitial and 2 steps for the saddle.", "Of 40 candidate hops, the potential has a finished band for 37. The search dropped 1 of the 40 beforehand, for lying over about 5 eV halfway or for sliding to another resting place. With no correction for the cell's size, it has the limiting hop's top at 0.69 eV. The lowest hops that this calculation left to the potential are one from form A to form A, of 1.00 Å along a, with its top at 0.04 eV; one from form A to form A, in which 3 atoms move together, by 1.28, 0.83 and 0.80 Å, at 0.08 eV; one from form A to form A, in which 3 atoms move together, by 1.28, 0.92 and 0.80 Å, at 0.10 eV. Those with no finished band include one from form C to form D, in which 4 atoms move, by 1.90, 1.81, 1.02 and 0.83 Å, whose roughly relaxed middle lies at 0.32 eV.", "The easiest path, which crosses the crystal along c, takes 0.10 eV with a size correction, by a calculation that rests partly on structures which only the potential relaxed.", "To the potential this lattice is squeezed, with a mean pressure of 3.1 GPa, which can shift its own values. PET-OMat learned the oxides and fluorides of Ni with a Hubbard U. PET-OMat takes no spins as input, and learned mostly from parallel ones.", "In the supercell the potential has 0.08 eV for the saddle that limits its own easiest path, and on the same structures, with no atom moved, a second potential, MACE-MPA-0, has 0.02 eV."]}, "run_times": {"this_property": ["The learned potential PET-OMat, relaxations and nudged elastic bands for an interstitial's hops, then single points of the smaller cell in MACE-MPA-0 (49 atoms, at least 37 paths, minima and saddles relaxed again with 289 atoms): 1.9 h on 16 vCPUs (AMD EPYC).", "The learned potential PET-OMat, finite-difference Hessian to precondition DFT's steps, 2 runs (49 atoms): 34 to 35 s each on 4 vCPUs (AMD EPYC).", "r²SCAN+U single point, 5 runs (49 atoms, 1 k-point, spin-polarised, charged cell): 21 to 30 s each on 4 vCPUs (AMD EPYC), summing to 2.1 min.", "Together these used 30 vCPU-hours."]}}